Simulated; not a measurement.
{"formula": "K4RhO4", "space_group": "C2/m", "property": "magnetocrystalline anisotropy and orbital moments", "method": {"name": "r²SCAN with spin–orbit coupling, in the projected form, by second variation, and then self-consistently", "program": "dft", "known_error": "Our tests hardly cover such a crystal, and so don't give its error. r²SCAN has no unique form for spins that can tilt. On 60 random magnets with small cells, in the DFT code but with older PAW data and coarser k-meshes, the spin–orbit part in its multicollinear form, which we trust less, differed from the projected form's by a median of 21%, and had the other sign for 6."}, "notes": ["With 4d and 5d ions we have set three insulators against measurements, whose sizes are uncertain by a factor of two or three. For SrRu₂O₆ and NaOsO₃ r²SCAN gave the measured easy axis, but a smaller size, by up to about five times, or fifteen with canting left out. For (NH₄)₂ReF₆, with rubidium standing in for its ammonium, it gave about twice the size that a powder's susceptibility suggests, and the other sign.", "The anisotropy is for 0 K, and includes the dipolar energy. We haven't tested the orbital moments against measurements.", "The remaining notes are on the crystal's structure and ground state.", "r²SCAN can choose the wrong magnetic order, or give one to a crystal that really has none."], "caution": "Some of these results are doubtful; see the notes after them.", "values": {"anisotropy_constant_MJ_per_m3": 1.15, "anisotropy_energy_meV_per_magnetic_atom": 1.2, "easy_axis": "[−0.89 −0.01 1]", "hard_axis": "[0.05 1 0.10]", "direction_is_clear_of_the_known_error": null, "orbital_moments_μB": {"spins along [−0.89 −0.01 1]": {"Rh": 0.0, "O": 0.01}, "spins along [0.57 −0.12 1]": {"Rh": 0.086, "O": 0.001}}}, "structure": {"cell": {"a": 9.029, "b": 6.308, "c": 6.09, "beta": 104.77}, "sites": [["K", "4i", 0.1904, 0, 0.5864], ["K", "4i", 0.3774, 0, 0.1388], ["Rh", "2a", 0, 0, 0], ["O", "8j", 0.108, 0.2134, 0.2008]], "relaxed_in": "r²SCAN", "starting_structure": "a guess, made by putting other elements into another crystal's structure, and relaxing or resizing it with learned potentials"}, "ground_state": {"method": "r²SCAN", "program": "dft", "energy_above_hull_meV_per_atom": 0, "magnetic_order": "antiferromagnetic"}, "notes_on_the_results": {"notes": ["In the calculated order, spins are opposed in half of the Rh–Rh pairs at 5.51 Å and in none at 6.09 Å. The real crystal's pattern can be another.", "These values may be far off, even in sign, since it is an insulator whose Rh has 4 of one spin's d orbitals, and 1 of the other's, over 80% full.", "Spin–orbit coupling is added to the collinear state by second variation, and then self-consistently. In r²SCAN the spin moments within atomic spheres are Rh ±1.34, O ±0.29 μB. Without spin–orbit coupling, and on a rough k-mesh, the gap is about 1.2 eV. With the coupling, the narrowest in the self-consistent runs is 1.22 eV.", "The easiest direction comes out as [−0.89 −0.01 1]. Spins along [0.57 −0.12 1] cost 1.20 meV per magnetic atom more, and along [0.05 1 0.10], the hardest, 1.24. The barrier between the first two is K = 1.15 MJ/m³. The order has less symmetry than the crystal, and this is for the domain whose spins are reversed by the shortest step along [1 −1 0] and kept by that along [110].", "In meV per magnetic atom, the energy along [0.57 −0.12 1] less that along [−0.89 −0.01 1] is made of +1.24 from spin–orbit coupling in second variation, −0.02 from making it self-consistent and −0.02 from the dipolar fields between the atoms (without a sample's shape). Half the change in each element's spin–orbit energy is K −0.01, Rh +1.20, O +0.20. That splits what two elements cause together equally between them, and would add up to the first part if second order were exact.", "Orbital moments are means over a site's atoms, projected on orthogonalised (Löwdin) atomic orbitals, in second variation, and positive where parallel to the atom's spin.", "The dipolar part is summed over the spin density of the run without spin–orbit coupling. It leaves out each atom's field on itself, taking an atom to be all the points that lie nearest to it.", "In its projected form, r²SCAN sees the spin density only along the direction that is being tested, so a tilt of the spins away from that direction has no exchange field.", "The finest k-mesh has 192 points, with a smearing of 0.05 eV. The directions are compared by their free energies at that smearing. The PAW data and the cutoff, of 594 eV, are the defaults of the DFT code.", "The remaining notes are on the crystal's structure and ground state.", "Without a U, the gap in r²SCAN of a compound with moments on an open d shell can be several times too narrow.", "The ground state leaves out spin–orbit coupling, which is strong on Rh, and can change or remove the moments, and with them the order and any gap."]}, "run_times": {"this_property": ["r²SCAN single point (18 atoms, 24 k-points, spin-polarised): 10 s on 16 vCPUs (Intel Xeon).", "NumPy and SciPy, dipolar sum over the spin density: 7 s on 16 vCPUs (Intel Xeon).", "r²SCAN single point with force-theorem magnetic anisotropy, continued from the converged state, 2 runs (18 atoms, 24 k-points, spin-polarised): 38 s and 2.3 min (192-point k-mesh for the non-self-consistent bands) on 16 vCPUs (Intel Xeon).", "r²SCAN+SOC single point, 6 runs (18 atoms, 192 k-points, non-collinear): 4.4 to 6.2 min each on 16 vCPUs (Intel Xeon), summing to 30 min.", "Together these used 8.9 vCPU-hours."]}}